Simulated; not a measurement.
{"formula": "AgFe(SO4)2", "space_group": "C2/m", "property": "band gap and magnetic moments under pressure", "method": {"name": "r²SCAN+U (U = 2.5 eV on Fe), from cells of slightly less and more volume with the shape and atoms relaxed, at 0 K", "program": "dft", "known_error": "In our tests of r²SCAN on nine mostly stiff crystals without moments, the gap's dE/d ln V was on average 1.0 eV from the measured one and its dE/dP 7 meV per GPa, though a soft crystal's error per GPa can be many times that, and those tests say nothing of a magnet's slopes."}, "notes": ["The remaining notes are on the crystal's structure and ground state.", "In our tests on oxides, the gap in r²SCAN with a U missed measured ones by 0.5 eV on average, and was about as often too wide as too narrow.", "r²SCAN+U can choose the wrong magnetic order, or give one to a crystal that really has none."], "caution": "Some of these results are doubtful; see the notes after them.", "structure": {"cell": {"a": 8.086, "b": 5.21, "c": 7.273, "beta": 90.46}, "sites": [["Ag", "2a", 0, 0, 0], ["Fe", "2c", 0, 0, 0.5], ["S", "4i", 0.3564, 0, 0.7182], ["O", "4i", 0.2369, 0, 0.563], ["O", "4i", 0.2809, 0, 0.8975], ["O", "8j", 0.0358, 0.2681, 0.302]], "relaxed_in": "r²SCAN+U (U = 2.5 eV on Fe)", "starting_structure": "a calculated one from the Materials Project"}, "values": {"gap_slope_with_pressure_meV_per_GPa": null, "gap_slope_with_log_volume_eV": null, "least_direct_gap_slope_with_log_volume_eV": null, "log_moment_slope_with_log_volume": 0.01, "hydrostatic_bulk_modulus_GPa": 33.4}, "ground_state": {"method": "r²SCAN+U", "program": "dft", "energy_above_hull_meV_per_atom": 1, "band_gap_eV": 1.39, "magnetic_order": "antiferromagnetic"}, "notes_on_the_results": {"notes": ["With 2% less and more volume (steps of 0.02 in ln V), and the shape and atoms relaxed, in the same magnetic order, the pressure changes by +0.76 and −0.58 GPa, which is a bulk modulus of 33.4 GPa. Each 1% of volume changes a by 0.34%, b by 0.04% and c by 0.62%, and the angles too.", "The r²SCAN+U gap changes by −2 meV when squeezed and by +12 meV when stretched. Those make no single slope. The squeezed side alone gives a dE/d ln V of 0.10 eV and the stretched side 0.60, and neither counts as a result.", "The least direct gap changes by −3 meV when squeezed and by +13 meV when stretched. Those make no single slope. The squeezed side alone gives a dE/d ln V of 0.14 eV and the stretched side 0.65, and neither counts as a result.", "The integral of the spin density's size, which is 0.41 μB per atom, changes by −0.02% when squeezed and by +0.01% when stretched, so d ln m/d ln V is 0.01."]}, "run_times": {"this_property": ["r²SCAN+U relaxation in a fixed cell, 11 runs (24 atoms, 144 k-points, spin-polarised): from 41 s (4 steps) to 89 s (6 steps) on 16 vCPUs (AMD EPYC), summing to 12 min.", "r²SCAN+U single point with band energies, 3 runs (24 atoms, 144 k-points, spin-polarised): from 28 s (bands at 36 k-points) to 40 s (bands at 67 k-points) on 16 vCPUs (AMD EPYC), summing to 1.8 min.", "Together these used 3.7 vCPU-hours."]}}